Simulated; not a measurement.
{"reaction": "MoO2(Me-amd)2 → MoO(Me-amd)2 + O", "what": "Loss of O from bis(N,N'-dimethylacetamidinato)dioxomolybdenum as an atom, in the gas", "ligands": {"Me-amd": "N,N'-dimethylacetamidinato"}, "about": "Each species is calculated as one uncharged molecule in vacuum, in its lowest form found, whatever its form in a real solid, liquid or vapour. Molecules are chosen to fill series, and some have never been made.", "series": ["Loss of O from MoO2Z2 as an atom, in the gas"], "method": {"program": "The DFT code, in Gaussian basis sets, with all electrons and scalar relativity (X2C).", "structures": "Shapes, conformers and spins were searched with the learned potential OrbMol-v2. The lowest few of each spin were then relaxed in PBE0-D3(BJ), which also gave the harmonic vibrations. That used x2c-TZVPPall on C and H, and the energies' basis on other atoms.", "energies": "Single points on those structures, each with a search for lower electronic states, in x2c-TZVPPall (quadruple zeta from K on) with added diffuse functions, and with no counterpoise correction. Open shells are unrestricted, and so is a singlet where that lowers it. Each species has the spin that is lowest in ωB97M-V, which is the main method. ωB97M(2) is a double hybrid. Its second-order term can fail badly for a partly filled d shell, above all in the first row.", "CCSD(T)": "On restricted Hartree–Fock orbitals, in x2c-TZVPPall, plus MP2's change on going to x2c-QZVPPall with added diffuse functions. Hf to Hg instead have cc-pwCVTZ-PP and cc-pwCVQZ-PP, with core potentials. The valence is correlated, with any shells just under it, and the rest is frozen. It isn't extrapolated to a complete basis.", "thermal_terms": "An ideal gas at 1 bar, of rigid rotors with PBE0-D3(BJ)'s unscaled harmonic vibrations. The entropy of modes under about 100 cm⁻¹ is damped by Grimme's formula. Only one conformer counts, so entropies and free energies of floppy molecules are rough. All the methods share these terms, and the spin–orbit shift.", "charges_and_bond_orders": "Intrinsic charges and spin populations come from the DFT code's own form of intrinsic atomic orbitals, and bond orders are Wiberg–Mayer indices in similar orbitals.", "spin_orbit_coupling": "Its shift is that of self-consistent two-component PBE0, in a triple-zeta basis with spin–orbit core potentials on heavy atoms. A light degenerate radical has its first-order lowering instead, and a free F, Cl or Br atom has its hydride's shift plus that lowering (an atom's from the DFT code's built-in PBE atom)."}, "check_against_measurements": "This reaction counts as unchecked, as the check had too few cases like it. On 30 measured transition metals' bond enthalpies (nearly all to F, Cl or methyl, and none of them to Zr or Hf), ωB97M-V is off by a mean of 18 kJ/mol (4.8%), and passes the marks that were set beforehand.", "check_of_the_search": "Of 139 random reactions that were searched again, with 2.5 times the effort and other random starts, 0 of 263 species and 2 of 32 saddles came out over 4 kJ/mol lower. The largest fall in a barrier was 41 kJ/mol (13%). The reaction enthalpies moved by a mean of 0.1 kJ/mol (0.04%). That leaves out 1 whose repeat hadn't ended.", "doubts": ["Some of these results are doubtful; see the notes after them."], "products_less_reactants": {"enthalpy_at_298_K_kJ_per_mol": {"ωB97M-V": 466.7, "PBE0-D3(BJ)": 478.4, "r²SCAN-D4": 537.6, "ωB97M(2)": 505.7, "CCSD(T)": 498.3}, "agreement": "The 5 values agree on its sign. They span 71 kJ/mol, or 15% of ωB97M-V's.", "its_parts_kJ_per_mol": {"ωB97M-V electronic energy": 471.8, "spin–orbit shift": -1.1, "PBE0-D3(BJ) zero-point energy": -6.2, "heating to 298 K": 2.2}, "PBE0-D3(BJ)_entropy_at_298_K_J_per_mol_K": 123, "ωB97M-V_Gibbs_energy_at_1_bar_kJ_per_mol": {"298 K": 430, "500 K": 404, "700 K": 378}, "D3(BJ)_dispersion's_part_of_PBE0's_value_kJ_per_mol": 1.6}, "the_broken_bond_in_PBE0-D3(BJ)": {"ligand": "O", "distances_Å": {"Mo–O": 1.687}, "bond_order": 1.78, "relaxed_force_constant_N_per_m": 768, "ligand's_intrinsic_charge_e": -0.56, "ligand's_Bader_charge_e": -0.86, "electronic_energy_to_part_the_unrelaxed_fragments_kJ_per_mol": 682, "their_relaxation_afterwards_kJ_per_mol": {"the rest": -198, "the ligand": 0}}, "repeat_with_ωB97M-V's_structures": {"reaction": {"enthalpy_at_298_K_kJ_per_mol": {"ωB97M-V": 464.3, "PBE0-D3(BJ)": 477.3, "r²SCAN-D4": 536.2, "ωB97M(2)": 503.3}, "change_from_the_first_kJ_per_mol": {"ωB97M-V electronic energy": -0.5, "zero-point energy": -2.2}}}, "ceilings_on_the_rate": {"method": "A rough ceiling, as no path was searched: the equilibrium constant, times the rate at which the two products would rejoin if every collision of hard spheres 5 Å across did so, and at most kT/h. A barrier to rejoining, a change of spin or the need to line up makes the real rate lower, perhaps by powers of ten. It's the forward rate alone, in the high-pressure limit, so a small molecule at a reactor's pressure can be far slower, and a surface far faster. The rates aren't checked against measurements, and an error of 10 kJ/mol changes one 8-fold at 300 °C. The methods share their entropies, whose error can be tenfold too, and isn't in the spread.", "200 °C": {"log10_of_the_rate_per_s": {"ωB97M-V": -35.0, "PBE0-D3(BJ)": -36.3, "r²SCAN-D4": -42.8, "ωB97M(2)": -39.3, "CCSD(T)": -38.5}, "spread_across_methods_in_powers_of_ten": 7.8, "in_ωB97M-V": {"set_by": "the products' parting", "ΔH_kJ_per_mol": 467, "log10_of_the_prefactor_of_exp(−ΔH/RT)_per_s": 16.5}}, "300 °C": {"log10_of_the_rate_per_s": {"ωB97M-V": -26.0, "PBE0-D3(BJ)": -27.1, "r²SCAN-D4": -32.5, "ωB97M(2)": -29.6, "CCSD(T)": -28.9}, "spread_across_methods_in_powers_of_ten": 6.5, "in_ωB97M-V": {"set_by": "the products' parting", "ΔH_kJ_per_mol": 467, "log10_of_the_prefactor_of_exp(−ΔH/RT)_per_s": 16.5}}, "400 °C": {"log10_of_the_rate_per_s": {"ωB97M-V": -19.7, "PBE0-D3(BJ)": -20.6, "r²SCAN-D4": -25.2, "ωB97M(2)": -22.8, "CCSD(T)": -22.2}, "spread_across_methods_in_powers_of_ten": 5.5, "in_ωB97M-V": {"set_by": "the products' parting", "ΔH_kJ_per_mol": 466, "log10_of_the_prefactor_of_exp(−ΔH/RT)_per_s": 16.5}}}, "species": [{"species": "MoO2(Me-amd)2", "name": "bis(N,N'-dimethylacetamidinato)dioxomolybdenum", "formula": "C8H18MoN4O2", "spin": "singlet", "starts_relaxed": {"by the learned potential": 32, "by DFT, until clearly higher": 1}, "in_PBE0-D3(BJ)": {"bonds_to_the_centre": [{"ligand": "O", "count": 2, "distances_Å": {"Mo–O": 1.687}, "bond_order": 1.78, "relaxed_force_constant_N_per_m": 768, "ligand's_intrinsic_charge_e": -0.56}, {"ligand": "Me-amd", "count": 2, "binds": "by 2 of its 2 possible donor atoms", "distances_Å": {"Mo–N": [2.066, 2.31]}, "sum_of_those_bonds'_orders": 0.89, "ligand's_intrinsic_charge_e": -0.29}], "angles_degrees": {"N–Mo–N": [59, 78, 90, 141], "N–Mo–O": [92, 94, 109, 151], "O–Mo–O": [108]}, "centre's_charge_e": {"intrinsic": 1.7, "Bader": 2.65}, "dipole_moment_D": 6.18, "highest_filled_level_eV": -6.14, "orbital_gap_eV": 4.74, "zero_point_energy_kJ_per_mol": 707.3, "entropy_at_298_K_J_per_mol_K": 611, "strongest_harmonic_infrared_bands_[cm⁻¹,km/mol]": [[1010, 186], [1430, 181], [1520, 349], [1691, 406], [3002, 188]], "atoms_Å": "Mo 0.000 0.000 0.000; O 0.114 -1.222 -1.157; O 1.563 0.420 0.473; C 0.219 -1.081 3.049; N -0.481 -0.859 1.816; C -1.807 -1.024 1.657; C -2.648 -1.659 2.711; N -2.182 -0.567 0.504; C -3.475 -0.676 -0.087; H 0.153 -2.125 3.375; H -0.152 -0.447 3.863; H 1.270 -0.845 2.897; H -3.704 -1.658 2.452; H -2.327 -2.690 2.871; H -2.518 -1.130 3.657; H -4.230 -1.093 0.587; H -3.433 -1.310 -0.978; H -3.824 0.310 -0.408; C -0.951 1.428 -2.752; N -0.684 1.415 -1.342; C -1.054 2.389 -0.490; C -1.602 3.687 -0.979; N -0.855 2.017 0.734; C -0.996 2.812 1.910; H -0.456 2.267 -3.254; H -0.567 0.506 -3.184; H -2.023 1.481 -2.975; H -1.912 4.336 -0.164; H -0.851 4.206 -1.577; H -2.461 3.504 -1.628; H -1.427 3.799 1.721; H -1.639 2.300 2.632; H -0.023 2.956 2.389"}}, {"species": "MoO(Me-amd)2", "name": "bis(N,N'-dimethylacetamidinato)oxomolybdenum", "formula": "C8H18MoN4O", "spin": "singlet", "spins_tried": ["singlet", "triplet"], "starts_relaxed": {"by the learned potential": 38, "by DFT, until clearly higher": 2}, "in_PBE0-D3(BJ)": {"bonds_to_the_centre": [{"ligand": "O", "count": 1, "distances_Å": {"Mo–O": 1.657}, "bond_order": 2.0, "relaxed_force_constant_N_per_m": 874, "ligand's_intrinsic_charge_e": -0.54}, {"ligand": "Me-amd", "count": 2, "binds": "by 2 of its 2 possible donor atoms", "distances_Å": {"Mo–N": [2.108, 2.108]}, "sum_of_those_bonds'_orders": 1.05, "ligand's_intrinsic_charge_e": -0.32}], "angles_degrees": {"N–Mo–N": [62, 96, 129, 130], "N–Mo–O": [115]}, "centre's_charge_e": {"intrinsic": 1.18, "Bader": 2.0}, "dipole_moment_D": 6.58, "highest_filled_level_eV": -4.37, "orbital_gap_eV": 3.83, "zero_point_energy_kJ_per_mol": 701.1, "entropy_at_298_K_J_per_mol_K": 573, "strongest_harmonic_infrared_bands_[cm⁻¹,km/mol]": [[1053, 228], [1434, 141], [1588, 515], [2994, 258], [3051, 184]], "atoms_Å": "Mo 0.000 0.000 0.000; O -1.615 -0.364 0.076; C 1.956 -2.156 1.622; N 1.305 -1.585 0.476; C 1.839 -1.571 -0.739; C 3.187 -2.101 -1.103; N 1.050 -0.915 -1.582; C 1.429 -0.650 -2.941; H 2.202 -3.212 1.469; H 1.277 -2.101 2.471; H 2.879 -1.631 1.902; H 3.857 -1.279 -1.369; H 3.633 -2.664 -0.287; H 3.111 -2.748 -1.979; H 1.655 -1.572 -3.489; H 0.599 -0.163 -3.450; H 2.303 0.010 -3.024; C 1.269 1.259 2.814; N 0.693 1.308 1.500; C 1.047 2.222 0.603; C 2.065 3.284 0.856; N 0.452 1.981 -0.559; C 0.690 2.754 -1.746; H 1.129 2.201 3.357; H 0.775 0.476 3.387; H 2.344 1.036 2.806; H 1.798 3.855 1.747; H 3.043 2.833 1.045; H 2.154 3.966 0.014; H 0.474 3.816 -1.593; H 0.025 2.397 -2.532; H 1.718 2.667 -2.120"}}, {"species": "O", "name": "oxygen atom", "formula": "O", "smiles": "[O]", "spin": "triplet", "⟨S²⟩_in_ωB97M-V": 2.004}], "notes_on_the_results": {"doubts": ["ωB97M-V's reaction energy is 32 kJ/mol below CCSD(T)'s 503 (both electronic), so the main value is unsure."]}, "run_times": ["search over shapes, conformers and spins, with the learned potential OrbMol-v2, 2 runs (32 to 33 atoms): 254 to 447 s each on 4 vCPUs (AMD EPYC).", "PBE0-D3(BJ) relaxations and vibrations, in the DFT code, 2 runs (32 to 33 atoms): 713 to 918 s each on 16 vCPUs (AMD EPYC).", "single points in four functionals, with PBE0's charges and bond orders, in the DFT code, 4 runs (32 to 33 atoms): 186 to 762 s each on 16 vCPUs (AMD EPYC).", "PBE0-D3(BJ) relaxations and vibrations, in the DFT code (1 atoms): 5 s on 4 vCPUs (Intel Xeon).", "single points in four functionals, with PBE0's charges and bond orders, in the DFT code (1 atoms): 4 s on 4 vCPUs (AMD EPYC).", "PBE0 single points without and with spin–orbit coupling, in the DFT code, 2 runs (32 to 33 atoms): 24 to 37 s each on 16 vCPUs (AMD EPYC).", "CCSD(T) in a triple-zeta basis, and MP2 in a quadruple-zeta one, in the DFT code, 2 runs (32 to 33 atoms): 89 to 124 s each on one H200.", "PBE0 single points without and with spin–orbit coupling, in the DFT code (1 atoms): 5 s on 4 vCPUs (AMD EPYC).", "CCSD(T) in a triple-zeta basis, and MP2 in a quadruple-zeta one, in the DFT code (1 atoms): 4 s on 4 vCPUs (AMD EPYC).", "PBE0-D3(BJ) single points of the two unrelaxed fragments, in the DFT code (32 atoms): 100 s on 8 vCPUs (AMD EPYC).", "ωB97M-V relaxation and vibrations, in the DFT code, 2 runs (32 to 33 atoms): 397 to 996 s each on 32 vCPUs (Intel Xeon)."]}